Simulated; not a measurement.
{"formula": "KMnF3", "space_group": "Pm-3m", "property": "relaxed structure and ground state", "method": {"name": "SCAN", "program": "VASP 6.6.1", "in_general": "The crystal is relaxed with density functional theory in VASP, a plane-wave PAW code, using SCAN, a meta-GGA functional, with spin. DFT starts from a learned potential's guess (PET-MAD or PET-OMat) where that lies near the starting structure, and from the starting structure too where the guess goes far. A few collinear magnetic orders are tried wherever a moment survives, and the relaxation keeps the starting symmetry unless such an order lowers it. All this is at 0 K, for perfectly ordered crystals, without zero-point energy, spin–orbit coupling, a Hubbard U or long-range dispersion forces. VASP gives the energies, forces and stresses, and our own optimiser moves the atoms and the cell, with the stress corrected for the finite cutoff.", "as_run": ["These runs have the setting PREC = Accurate, and the elements' have PREC = Normal."]}, "structure": {"cell": {"a": 4.169}, "sites": [["K", "1a", 0, 0, 0], ["Mn", "1b", 0.5, 0.5, 0.5], ["F", "3c", 0, 0.5, 0.5]], "relaxed_in": "SCAN", "starting_structure": "a measured one from the Crystallography Open Database", "before_relaxation": {"space_group": "Pm-3m", "cell": {"a": 4.189}, "sites": [["K", "1a", 0, 0, 0], ["Mn", "1b", 0.5, 0.5, 0.5], ["F", "3c", 0, 0.5, 0.5]]}}, "values": {"volume_Å3_per_atom": 14.49, "density_g_per_cm3": 3.46, "formation_energy_eV_per_atom": -2.984, "band_gap_eV": 3.21, "least_direct_gap_eV": 3.34, "magnetic_order": "antiferromagnetic", "net_spin_moment_μB_per_formula_unit": 0.0, "largest_atomic_spin_moment_μB": 4.18}, "measured": ["Measured at 298 K: a = 4.189 Å (Ivanov et al., Acta Crystallographica B, 2004; COD 2102562). The relaxed volume is 1.4% smaller."], "notes_on_the_results": {"notes": ["Relaxed KMnF₃: space group Pm-3m, 5 atoms in the primitive cell, 14.49 Å³ per atom, 3.46 g/cm³", "Neighbours: K has 12 F at 2.95 Å [KF₁₂ cuboctahedron]. Mn has 6 F at 2.08 Å [MnF₆ octahedron]. F has 2 Mn at 2.08 Å (180° apart) and 4 K at 2.95 Å. The shortest K–Mn distance is 3.61 Å.", "Formation energy: −2.984 eV per atom, from bcc K (space group Im-3m), antiferromagnetic δ-Mn (space group Im-3m, not its usual form) and F₂ molecules.", "Magnetism: antiferromagnetic, with no net moment. Spins are opposed in all of the Mn–Mn pairs at 4.17 Å and in none at 5.90 Å. The spins form alternating (111) layers, 2.4 Å apart. The pairs that F bridges at over 140° are Mn–F–Mn at 4.17 Å (180°), all opposed. The moments within atomic spheres, whose radii are about 0.4 of each atom's shortest bond and so grow with it, are Mn ±4.18 μB.", "This is the lowest state found from four collinear starts. On the structure relaxed from parallel spins, rougher runs with fewer k-points give the states these energies in meV per Mn, by the share of Mn–Mn pairs that are opposed: this order (all at 4.17 Å), −55; 2/3 at 4.17 Å, −38; 1/3 at 4.17 Å, −19.5; parallel, 0. With the full k-points, and relaxed only where that promised a gain, this state lies 54 meV per Mn below parallel spins. Relaxing this order promised next to no gain, so its structure is the one to which the parallel start relaxed.", "Band gap (SCAN): 3.21 eV, indirect. The least direct gap is 3.34 eV. That is in the zone of the magnetic cell, which is twice as large as the crystal's primitive cell and folds its bands.", "These runs have the setting PREC = Accurate, and the elements' have PREC = Normal."]}, "run_times": {"this_calculation": ["VASP, SCAN single point, 9 runs (spin-polarised): from 60 s (5 atoms, 128 k-points, light settings) to 12 min (10 atoms, 5×5×5 k-mesh) on 4 vCPUs, summing to 34 min.", "The learned potential PET-OMat, finite-difference Hessian to precondition DFT's relaxation (5 atoms): 9 s on 4 vCPUs (AMD EPYC).", "VASP, SCAN relaxation (5 atoms, 54 k-points, spin-polarised, 3 steps): 7.7 min on 4 vCPUs (AMD EPYC).", "VASP, SCAN single point with band energies (10 atoms, 5×5×5 k-mesh, bands at 45 k-points, spin-polarised): 17 min on 16 vCPUs (AMD EPYC).", "Together these used 7.3 vCPU-hours."]}}